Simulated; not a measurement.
{"property": "capture of carriers at a defect's level", "host": "monoclinic HfO₂", "formula": "HfO2", "space_group": "P2_1/c", "defect": "S on a site of O next to a vacancy of O", "symbol": "S_O–v_O", "level": "(+3/+2)", "lies_on": "site 2 of O's 2 kinds (3 Hf at a mean 2.08 Å in the crystal) and site 2 of O's 2 kinds (3 Hf at a mean 2.08 Å in the crystal)", "method": "Every value is calculated by DFT, and not measured, in our plane-wave PAW DFT code. Each is under its method's name: the screened hybrid HSE06; DD-r²SCAN, which is r²SCAN with a share of 1/ε∞ = 0.22 of unscreened exact exchange; the middle-range hybrid HISS; or plain r²SCAN, whose gap is too narrow. The cell has 144 sites, on r²SCAN's lattice, with one mean-value k-point and smooth cutoffs centred on 510 eV (HSE06 and HISS) and 540 eV (DD-r²SCAN and r²SCAN). Each charge's start came from a search of many sites, shapes and spins in r²SCAN and HSE06, on an earlier build. HSE06 relaxed those starts. To find two states that a downhill path joins, one charge's structure is then given the other charge and relaxed. Each method relaxed both states at those spins, and followed each along the line through the minima, with closed shells kept unpolarised. Lower electronic states were searched for at both minima's structures, and not at the other points. The points take a looser SCF tolerance than the default, which moved a test's energy by under 0.2 meV. Where the carrier leaves its orbital on the defect, the difference of the two curves is extended as a straight line. Levels have Kumagai and Oba's correction (Phys. Rev. B 89, 195205), and count from that method's own band edges. The ions beyond the cell are added, as a second vibration that a point charge displaces, to the relaxation energies, Huang–Rhys factors, light, barriers and cross-sections. Cross-sections follow Alkauskas, Yan and Van de Walle (Phys. Rev. B 90, 075202), on each method's anharmonic curves. All take HSE06's electron–phonon coupling with the bands within 26 meV of the edge, uncorrected for the cell's charge, and a point charge's Sommerfeld factor at HSE06's harmonic mean mass. That analysis is by our own code. There is no spin–orbit coupling, dispersion term, vibrational entropy or narrowing of the gap by vibrations.", "lab_check": {"result": "This kind missed most of the marks that were set before it was compared with measurements. Only its levels passed. The figures are HSE06's, mostly for Si, Ge and GaN, and no gate oxide or silicon nitride was checked.", "levels": "Passed in HSE06 and DD-r²SCAN, and missed in the other two. 55 of 57 were found, and missed by 0.13 eV on average (10% of the gap), and by up to 0.67. DD-r²SCAN's missed by 0.13, HISS's by 0.18 and r²SCAN's by 0.28. Differences within a host missed by 0.14 eV, which is 90% of their mean size, though those over 0.2 eV had the right sign in 93% of pairs. The only three in oxides (Ga₂O₃ and ZnO) were all about 0.4 eV too shallow (34 to 71% of their depth). HSE06's gaps of GaN and AlN are 8% too narrow, and the other hybrids' 5 to 16% too wide. Oxides' gaps may be further off.", "relaxation_energies": "Missed. 20 were too large by 0.17 eV on average (53% of the measured mean), as an offset and not a factor, and the other hybrids' were larger still. In GaN about 0.07 eV of that comes from how the measured ones are defined. Changes within a host were good to 28%, and those over 0.1 eV had the right sign in 96% of pairs. Ten phonon energies were 37% too low, largely as they leave out the ions beyond the cell.", "light": "Missed. All 16 energies were too low, by 0.45 eV on average (17%; DD-r²SCAN's missed by 12% and HISS's by 11%) and by up to 1.3 in ZnO, though changes over 0.2 eV within a host all had the right sign. Ten widths in GaN were within 11% on average, but their order was unreliable.", "cross_sections": "Missed badly. 30 of 44 got a value. The 16 that release under three times their relaxation energy were off by a median factor of 10, and by up to 10⁵. The other 14 were off by a median factor of about 6,000, and by up to 10¹⁰ or more, nearly all too low, as were all 7 at attractive centres.", "barriers": "Missed. The cross-sections' own had a value for only 11, which missed by 0.02 eV on average, or as much as their size. Of the 16 classical barriers on the curves, 8 were under 0.1 eV, and the rest were 0.12 to 2.3 eV. So a high barrier or a small cross-section here doesn't show that the real capture is slow."}, "known_error": "A random sample, of 69 levels of 25 defects, was repeated in HSE06 in a cell about twice as large, at one k-point. In gaps over 2 eV the levels moved by 0.3% of the gap on average, the relaxation energies by 1.5% of their mean and the barriers by 5% of theirs. In narrower gaps those were 1.3%, 7% and 27%, the last mostly in a few cases. Cross-sections typically moved under twofold, but at worst by over 10⁵ (in Ge). By the later, fuller set of those repeats, about one in nine distances between the minima, and one in seven Huang–Rhys factors, moved by 10% or more. Searching 26 crossings in all coordinates changed their barriers by about 20% of their mean, and lowered 5 by over 0.1 eV. In a small cell, VASP's HSE06 repeated 172 sums of the two relaxation energies to 0.3% of their mean in the wider gaps, and to 0.5% in the narrower. In one more it ended in another electronic state, and was 55% higher. A barrier that rests on an extended curve is rough. Searching 61 defects again, with three times the random moves, found a lower state at 7 of their 183 stable charges (4%).", "definitions": "Q is the mass-weighted distance along the straight line from the higher charge's minimum (x = 0) to the lower's (x = 1). A charge's relaxation energy is its energy at the other's structure above its own minimum. Its phonon energy is from the cell's curvature along Q about that minimum, and its Huang–Rhys factor counts the phonons in its relaxation. A barrier on the curves is the least classical energy at which the two states meet, with the carrier at its band's edge. Tunnelling or a crossing off the line can make a real activation energy far lower, and a repulsive centre's field adds to it. Marcus's is (released − λ)²/4λ, for the mean relaxation energy λ, where the two are within twofold. A capture is inverted if it releases more than the final charge's relaxation energy. Light's energies are vertical ones, between the level and that band's edge. They're given where they lie in the gap and both charges keep the carrier on the defect, and don't show that it glows. A width is at half height, for a Gaussian. It takes one vibration along the line for all those in the cell, and so is narrower than they would give wherever soft and stiff ones both take part. A cross-section is for direct capture by many phonons alone, into one final structure, and is the coefficient over √(3kT/m), with the density-of-states mass. It leaves out capture through excited or hydrogen-like states, other vibrations, Auger capture and light, so a real one can be far larger. The carrier is taken to be in its band, though many oxides trap holes by themselves. A host's atom between the sites, with an empty site beside it, has sometimes just swung aside by about 1 Å, with its bonds whole. A small v is a vacancy.", "notes_with_values_in_HSE06_unless_they_name_another_method": ["In this host HSE06 traps a hole with no defect, about 0.11 eV from its band's edge. So a defect binds one only by as much as its level is deeper than that.", "Some of these results are doubtful; see the notes after them."], "band_gap_eV": {"HSE06": 5.72, "DD-r²SCAN": 6.58, "HISS": 6.58, "r²SCAN": 4.59}, "level_above_valence_band_eV": {"HSE06": 1.11, "DD-r²SCAN": 1.54, "HISS": 1.59, "r²SCAN": 0.47}, "distance_between_the_minima_u½Å": {"HSE06": 2.92, "DD-r²SCAN": 2.91, "HISS": 2.93, "r²SCAN": 2.67}, "longest_move_of_an_atom_Å": {"HSE06": 0.25, "DD-r²SCAN": 0.25, "HISS": 0.26, "r²SCAN": 0.22}, "part_of_each_relaxation_energy_from_ions_beyond_the_cell_eV": 0.28, "states": [{"charge": 3, "net_spin_μB": 1, "structure_in_HSE06": "One S lies between the sites, with 4 Hf at 2.43 to 2.93 Å and 8 O at 2.45 to 3.04 Å. A 3-fold site of O is empty, 1.91 Å from the S. A 3-fold site of O is empty, 1.24 Å from the S. The two empty sites are 2.83 Å apart. Only an atom's twelve nearest neighbours are counted, and others may be as near as the last.", "relaxation_is_a_rough_one_from_an_extended_curve_in": "r²SCAN", "relaxation_energy_eV": {"HSE06": 1.02, "DD-r²SCAN": 1.06, "HISS": 1.13, "r²SCAN": 0.88}, "phonon_energy_meV": {"HSE06": 28, "DD-r²SCAN": 29, "HISS": 30, "r²SCAN": 27}, "Huang_Rhys_factor": {"HSE06": 30.0, "DD-r²SCAN": 30.0, "HISS": 32.0, "r²SCAN": 25.0}}, {"charge": 2, "net_spin_μB": 0, "structure_in_HSE06": "One S lies between the sites, with 5 Hf at 2.39 to 2.98 Å and 7 O at 2.71 to 3.06 Å. A 3-fold site of O is empty, 1.82 Å from the S. A 3-fold site of O is empty, 1.25 Å from the S. The two empty sites are 2.83 Å apart. Only an atom's twelve nearest neighbours are counted, and others may be as near as the last.", "relaxation_energy_eV": {"HSE06": 1.27, "DD-r²SCAN": 1.32, "HISS": 1.38, "r²SCAN": 1.08}, "phonon_energy_meV": {"HSE06": 30, "DD-r²SCAN": 31, "HISS": 32, "r²SCAN": 30}, "Huang_Rhys_factor": {"HSE06": 36.0, "DD-r²SCAN": 37.0, "HISS": 38.0, "r²SCAN": 30.0}}], "electron_capture": {"reaction": "S_O–v_O(+3) + e⁻ → S_O–v_O(+2)", "centre": "attractive", "energy_released_eV": {"HSE06": 4.61, "DD-r²SCAN": 5.04, "HISS": 4.98, "r²SCAN": 4.12}, "barrier_rests_on_an_extended_curve_in": "DD-r²SCAN and HISS", "Marcus's_barrier_eV": {"HSE06": "over 2.5", "DD-r²SCAN": "over 2.5", "HISS": "over 2.5", "r²SCAN": "over 2.5"}, "emitted_light_eV": {"HSE06": 3.33, "DD-r²SCAN": 3.73, "HISS": 3.6, "r²SCAN": 3.04}, "its_width_at_0_K_eV": {"HSE06": 0.57, "DD-r²SCAN": 0.59, "HISS": 0.6, "r²SCAN": 0.53}, "absorbed_light_that_frees_the_carrier_eV": {"HSE06": 5.63, "DD-r²SCAN": 6.11, "HISS": 6.12}, "doubts_on_the_cross_section": "In HSE06 the capture releases over three times its relaxation energy, where one vibration gives far too little, and other routes usually take over. An attractive centre often captures much faster through its hydrogen-like states.", "direct_multiphonon_cross_section_at_300_K_cm²": {"HSE06": "under 1e-24", "DD-r²SCAN": "under 1e-24", "HISS": "under 1e-24", "r²SCAN": "under 1e-24"}, "in_HSE06": {"coupling_eV_per_u½Å": 0.0019, "coupling_taken_at": "S_O–v_O(+2)", "Sommerfeld_factor_at_300_K": 31.0}}, "hole_capture": {"reaction": "S_O–v_O(+2) + h⁺ → S_O–v_O(+3)", "centre": "repulsive", "energy_released_eV": {"HSE06": 1.11, "DD-r²SCAN": 1.54, "HISS": 1.59, "r²SCAN": 0.47}, "barrier_rests_on_an_extended_curve_in": "r²SCAN", "barrier_on_the_curves_eV": {"HSE06": 0.0, "DD-r²SCAN": 0.07, "HISS": 0.06, "r²SCAN": 0.06}, "Marcus's_barrier_eV": {"HSE06": 0.0, "DD-r²SCAN": 0.03, "HISS": 0.02, "r²SCAN": 0.07}, "emitted_light_eV": {"HSE06": 0.09, "DD-r²SCAN": 0.47, "HISS": 0.46}, "absorbed_light_that_frees_the_carrier_eV": {"HSE06": 2.39, "DD-r²SCAN": 2.85, "HISS": 2.98, "r²SCAN": 1.55}, "doubts_on_the_cross_section": "A point charge overstates the repulsion of so heavy or weakly screened a carrier.", "direct_multiphonon_cross_section_at_300_K_cm²": {"HSE06": 8.4e-19, "DD-r²SCAN": 1.7e-19, "HISS": 2e-19, "r²SCAN": 9.2e-20}, "its_range_among_the_hybrids_in_decades": 0.7, "in_HSE06": {"coupling_eV_per_u½Å": 0.06, "coupling_taken_at": "S_O–v_O(+3)", "Sommerfeld_factor_at_300_K": 6.9e-06, "coefficient_at_300_K_cm³_per_s": 5.5e-12, "cross_section_cm²": {"150 K": 2.4e-20, "450 K": 4.1e-18}, "its_activation_energy_near_300_K_eV": 0.11}}, "agreement_between_methods": {"the_level_lies": {"in the gap's lower half": "HSE06, DD-r²SCAN, HISS and r²SCAN"}, "the_lower_barrier_on_the_curves_is": {"the hole's": "HSE06, DD-r²SCAN, HISS and r²SCAN"}, "the_electron's_capture_is": {"inverted": "HSE06, DD-r²SCAN, HISS and r²SCAN"}, "the_hole's_capture_is": {"inverted": "HSE06, DD-r²SCAN and HISS", "not inverted": "r²SCAN"}, "range_of_λ_among_the_hybrids_as_percent_of_its_mean": 9}, "atoms_in_HSE06": {"orbital_that_takes_the_carrier": "By Löwdin's projections at x = 0.5 and one k-point, which can make like atoms differ, it has 52% on S1 (mostly p), 18% on O4 (mostly p), 6% on O9 (mostly p) and 6% on O5 (mostly p), and 2% on the half of the atoms that is furthest from the defect.", "bonds_and_near_distances_that_change_most_Å_from_+3_to_+2": ["S1–O4 2.45 → 2.83", "Hf3–S1 3.153 → 2.984", "Hf2–S1 2.932 → 2.768", "O9–Hf8 2.239 → 2.130", "Hf5–Hf2 3.618 → 3.534", "Hf5–Hf3 4.487 → 4.410", "Hf7–O5 2.134 → 2.064", "O11–Hf6 2.189 → 2.257", "Hf2–O10 2.204 → 2.265", "Hf5–Hf1 4.335 → 4.276"], "shortest_distances_between_a_vacancy's_neighbours_Å": ["Hf–Hf 3.62 → 3.53 (3.31 in the perfect crystal)", "Hf–Hf 3.60 → 3.59 (3.31 in the perfect crystal)", "Hf–Hf 3.65 → 3.63 (3.41 in the perfect crystal)", "Hf–Hf 3.75 → 3.72 (3.41 in the perfect crystal)", "Hf–Hf 4.33 → 4.28 (3.91 in the perfect crystal)", "Hf–Hf 4.49 → 4.41 (3.91 in the perfect crystal)"], "columns": "atom | place at x = 0, in Å from the defect's middle | move to x = 1, in Å | moments at x = 0 and 1, in μB | Bader charges likewise", "nearest_atoms": ["S1 | -0.31 0.31 0.27 | -0.03 -0.11 -0.10 | 0.50 0.00 | -0.80 -1.23", "Hf1 | -1.39 2.77 0.15 | 0.02 -0.04 0.04 | 0.00 0.00 | 2.73 2.73", "Hf2 | -0.89 0.42 -2.60 | 0.03 -0.03 0.06 | 0.02 0.00 | 2.75 2.73", "Hf3 | -1.50 -2.60 0.06 | 0.02 0.04 -0.02 | 0.01 0.00 | 2.73 2.72", "O1 | 2.56 -1.03 1.20 | 0.01 0.00 0.00 | 0.00 0.00 | -1.42 -1.42", "Hf5 | 2.01 0.15 -0.46 | -0.04 0.00 0.01 | 0.01 0.00 | 2.64 2.63", "O2 | -2.25 1.62 -1.52 | -0.02 -0.01 0.01 | 0.00 0.00 | -1.41 -1.42", "O3 | -0.52 -3.08 1.84 | 0.00 0.01 0.01 | 0.00 0.00 | -1.37 -1.38", "O4 | -0.55 2.02 2.00 | -0.12 0.17 0.14 | 0.26 0.00 | -1.24 -1.36", "O5 | 0.85 -0.61 -2.04 | 0.08 0.02 -0.14 | 0.06 0.00 | -1.36 -1.38", "O6 | 0.46 3.60 0.28 | 0.01 -0.04 0.00 | 0.00 0.00 | -1.37 -1.37", "O7 | 0.33 1.94 -3.15 | -0.02 0.02 0.02 | 0.00 0.00 | -1.37 -1.37", "O8 | -0.10 -3.88 -0.66 | 0.01 0.01 0.00 | 0.00 0.00 | -1.36 -1.37", "O9 | -1.96 -1.10 -1.35 | -0.10 -0.05 -0.07 | 0.06 0.00 | -1.39 -1.40", "Hf6 | -1.74 0.43 2.70 | 0.05 0.04 -0.04 | 0.01 0.00 | 2.78 2.77", "Hf7 | 2.04 -2.11 -2.98 | 0.01 -0.01 -0.02 | 0.01 0.00 | 2.79 2.78", "O10 | -2.00 1.53 -4.16 | 0.00 0.00 0.01 | 0.00 0.00 | -1.40 -1.41", "O11 | -2.82 -1.04 3.90 | 0.01 0.00 -0.01 | 0.00 0.00 | -1.40 -1.40", "Hf8 | -3.11 -2.11 -2.98 | -0.01 0.00 -0.01 | 0.01 0.00 | 2.78 2.77"]}, "curves_in_HSE06": {"columns": "x | Q in u½Å | the cell's energy in eV above its own minimum, of S_O–v_O(+3) | of S_O–v_O(+2). Brackets mark a point that the curve leaves out, as one charge's electrons are changing their state there or before it, and a dash one that wasn't obtained.", "points": ["-1.63 | -4.76 | 2.573 | (6.824)", "-1.22 | -3.58 | 1.415 | 5.103", "-0.83 | -2.43 | 0.620 | 3.455", "-0.42 | -1.24 | 0.154 | 2.056", "0.00 | 0.00 | 0.000 | 0.990", "0.25 | 0.73 | 0.050 | 0.550", "0.50 | 1.46 | 0.193 | 0.241", "0.75 | 2.19 | 0.423 | 0.060", "1.00 | 2.92 | 0.736 | 0.000", "1.38 | 4.04 | 1.356 | 0.137", "1.80 | 5.26 | (2.058) | 0.599", "2.22 | 6.50 | – | 1.403", "2.66 | 7.78 | – | 2.607"]}, "host_crystal": {"primitive_cell_Å": ["5.1136 0.0000 -0.0068", "0.0000 5.1816 0.0000", "-0.8647 0.0000 5.2237"], "supercell_matrix": [[-1, 2, -1], [1, 2, 1], [2, -1, -1]], "nearest_image_Å": 12.4, "means_over_directions_in_r²SCAN": {"optical_permittivity": 4.55, "static_permittivity": 17.6, "mean_longitudinal_optical_phonon_meV": 83}, "masses_of_one_band_and_valley_in_HSE06": {"electron": {"density_of_states": 1.6, "harmonic_mean": 1.3}, "hole": {"density_of_states": 3.1, "harmonic_mean": 2.7}}}, "notes_on_the_results": {"notes_with_values_in_HSE06_unless_they_name_another_method": ["In S_O–v_O(+3), S has left its site.", "S_O–v_O(+3) is never the lowest charge (a negative U), by at least 0.60 eV: +4 and +2 are equal at 1.60 eV from the valence band's edge.", "This S_O–v_O(+2) lies 0.11 eV above the lowest that was found at that charge, and so is metastable. The level between the two charges' lowest states is at 1.00 eV from the valence band's edge.", "In S_O–v_O(+2), S has left its site."]}, "run_times": ["HSE06 relaxation and search for lower electronic states in our DFT code, 4 runs (143 atoms): 28 to 45 s each on one H100.", "HSE06 in our DFT code: both charges' relaxations, the points of both curves, and the searches for lower electronic states (143 atoms): 223 s on one H100.", "HSE06 relaxation of the perfect supercell, and band edges in the primitive cell, in our DFT code (144 atoms): 19 s on one H200.", "HSE06 electron–phonon couplings with the band edges in our DFT code (143 atoms): 146 s on one H100.", "DD-r²SCAN in our DFT code: both charges' relaxations, the points of both curves, and the searches for lower electronic states (143 atoms): 276 s on one H100.", "DD-r²SCAN relaxation of the perfect supercell, and band edges in the primitive cell, in our DFT code (144 atoms): 17 s on one H200.", "HISS in our DFT code: both charges' relaxations, the points of both curves, and the searches for lower electronic states (143 atoms): 282 s on one H100.", "HISS relaxation of the perfect supercell, and band edges in the primitive cell, in our DFT code (144 atoms): 49 s on one H200.", "r²SCAN in our DFT code: both charges' relaxations, the points of both curves, and the searches for lower electronic states (143 atoms): 1,075 s on 32 vCPUs (AMD EPYC 9755).", "r²SCAN relaxation of the perfect supercell, and band edges in the primitive cell, in our DFT code (144 atoms): 20 s on 32 vCPUs (AMD EPYC)."]}